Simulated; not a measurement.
{"formula": "LaAu2GaGe", "space_group": "P4/nmm", "property": "relaxed structure and formation energy", "method": {"name": "r²SCAN", "program": "our DFT code", "known_error": "On alloys and other crystals with few anions or none in our tests, it missed measured formation enthalpies by 0.05 eV per atom and volumes by 1.5% on average. Its competing phases and elements may have used any of our builds. Put on one zero, their energies agreed within 0.13 meV per atom in nine of ten, but about one magnetic run in fifty ended in another state."}, "notes": ["A learned potential took the relaxation's first steps, and DFT finished it. No distortion of lower symmetry was looked for, except any that an order of spins or orbitals brings, so the crystal may be unstable against one.", "The values with spin–orbit coupling rest on a further run, with no atom moved. All the others leave it out. In our tests on six compounds, our DFT code and VASP differed by 0.01 eV per atom on average in the coupling's effect on the formation energy.", "The hull is built from a list of measured and predicted phases of these elements, in the same method. Most of those were relaxed by a learned potential and then loosely by DFT, which in a few left the potential's cell as it was.", "In our tests the cohesive energies of 22 transition metals missed by 0.4 eV per atom on average, and a compound carries its elements' errors in proportion.", "The states at the Fermi level are averaged over about 0.1 eV.", "A label such as Au1 counts that element's sites, in the structure's order.", "The formation energy is relative to double hcp La, fcc Au, α-Ga and diamond Ge.", "Our list of phases has no other structure of this formula, so none was compared."], "values": {"formation_energy_eV_per_atom": -0.733, "energy_above_hull_meV_per_atom": 0, "cohesive_energy_eV_per_atom": 4.23, "band_gap_eV": 0.0, "states_at_fermi_level_per_eV_per_atom": 0.34, "unenhanced_sommerfeld_coefficient_mJ_per_K2_per_mol_of_atoms": 0.81, "density_g_per_cm3": 10.77, "volume_Å3_per_atom": 20.82, "magnetic_order": "none", "formation_energy_with_spin_orbit_eV_per_atom": -0.757, "band_gap_with_spin_orbit_eV": 0.0, "states_at_fermi_level_with_spin_orbit_per_eV_per_atom": 0.34, "dimensions_of_bonding": 3, "is_polar": false, "nearest_neighbours_Å": {"Au–Ge": 2.51, "Au–Ga": 2.59, "La–Ge": 3.33}, "neighbours": {"La": "4 Ge at 3.33 Å, 8 Au (4 at 3.41 and 4 at 3.42 Å) and 4 Ga at 3.50 Å", "Au1": "4 Ge at 2.65 Å, 4 Au at 3.13 Å and 4 La at 3.42 Å", "Au2": "1 Ge at 2.51 Å, 4 Ga at 2.59 Å and 4 La at 3.41 Å", "Ga": "4 Au at 2.59 Å, 4 Ga at 3.13 Å and 4 La at 3.50 Å", "Ge": "5 Au (1 at 2.51 and 4 at 2.65 Å) and 4 La at 3.33 Å"}, "lowest_mixture_of_other_formulas": [{"formula": "La2Au4GaGe3", "space_group": "P-4m2", "share_of_atoms": 0.667, "formation_energy_eV_per_atom": -0.687, "structure_is_from": "Alexandria"}, {"formula": "LaAu2Ga2", "space_group": "P4/nmm", "share_of_atoms": 0.333, "formation_energy_eV_per_atom": -0.76, "structure_is_from": "Alexandria"}], "energy_above_that_mixture_meV_per_atom": -22}, "structure": {"origin_choice": 2, "cell": {"a": 4.427, "c": 10.626}, "sites": [["La", "2c", 0.25, 0.25, 0.2448], ["Au", "2a", 0.75, 0.25, 0], ["Au", "2c", 0.25, 0.25, 0.6267], ["Ga", "2b", 0.75, 0.25, 0.5], ["Ge", "2c", 0.25, 0.25, 0.8634]], "relaxed_in": "r²SCAN", "before_relaxation": {"source": "a calculated one from the Open Quantum Materials Database", "space_group": "P4/nmm", "origin_choice": 2, "cell": {"a": 4.433, "c": 10.834}, "sites": [["La", "2c", 0.25, 0.25, 0.2442], ["Au", "2a", 0.75, 0.25, 0], ["Au", "2c", 0.25, 0.25, 0.6295], ["Ga", "2b", 0.75, 0.25, 0.5], ["Ge", "2c", 0.25, 0.25, 0.8627]]}}, "notes_on_the_results": {"notes": ["The relaxed crystal is itself among the listed phases, one from OQMD.", "No lower state came from starting with parallel or opposed spins."]}, "run_times": {"relaxation_and_ground_state": ["The learned potential PET-MAD, first guess at the structure, which DFT may not use (10 atoms): 17 s on 4 vCPUs (AMD EPYC).", "Our DFT code, r²SCAN single point, 9 runs: from 9 s (10 atoms, 144 k-points, light settings) to 32 s (20 atoms, 72 k-points, spin-polarised, light settings) on 4 vCPUs (AMD EPYC), summing to 2.8 min.", "Our DFT code, r²SCAN single point, 2 runs (20 atoms, 72 k-points, spin-polarised, light settings): 14 to 15 s each on 16 vCPUs (AMD EPYC).", "Our DFT code, r²SCAN relaxation (10 atoms, 196 k-points, 5 steps): 12 s on 16 vCPUs (AMD EPYC).", "Our DFT code, r²SCAN single point with band energies (10 atoms, 256 k-points, bands at 121 k-points): 10 s on 16 vCPUs (AMD EPYC).", "Our DFT code, r²SCAN single point with density of states (10 atoms, 147 k-points, 1,176-point k-mesh for the density of states): 10 s on 16 vCPUs (AMD EPYC).", "Our DFT code, r²SCAN+SOC single point with density of states (10 atoms, 147 k-points, 1,176-point k-mesh for the density of states): 26 s on 16 vCPUs (AMD EPYC).", "Together these used 35 vCPU-minutes."]}}